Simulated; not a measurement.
{"formula": "Fe(N2H5)2(SO4)2", "space_group": "P-1", "property": "electronic permittivity and Born charges", "method": {"name": "HSE06 perturbation theory, with the ions held, on the structure from r²SCAN+U+rVV10 (U = 2.5 eV on Fe), in its magnetic order", "program": "dft", "known_error": "In our tests of HSE06 on 15 magnetic insulators, beside four in which it gave no value or didn't finish, the electronic permittivity was typically 6% from the measured one, and no crystal's mean error was much over 10%, except in two compounds of Eu, whose values were 20 and 51% too high, but no tested crystal was molecular or hydrogen-bonded or was made of layers or chains."}, "notes": ["The indices and the reflectance, at normal incidence, hold well below the gap and above the vibrations, and the polarisability is by Clausius and Mossotti's relation. A single permittivity is a mean over directions, and the single index and the reflectance follow from the mean electronic permittivity. The principal indices are listed lowest first, and the birefringence is their spread.", "Tensors have x along a and y in the plane of a and b, and a Born tensor is that of the atom at its site's listed position, with a row for each direction of the field. An element's sites are numbered in the structure's order.", "The structure's stability wasn't tested in HSE06.", "The remaining notes are on the crystal's structure and ground state.", "In our tests on oxides, the gap in r²SCAN with a U missed measured ones by 0.5 eV on average, and was about as often too wide as too narrow.", "r²SCAN+U+rVV10 can choose the wrong magnetic order, or give one to a crystal that really has none."], "structure": {"cell": {"a": 5.353, "b": 5.735, "c": 7.339, "alpha": 93.1, "beta": 105.19, "gamma": 99.14}, "sites": [["Fe", "1a", 0, 0, 0], ["N", "2i", 0.0661, 0.8288, 0.2617], ["N", "2i", 0.2573, 0.6737, 0.2873], ["H", "2i", 0.1053, 0.274, 0.7304], ["H", "2i", 0.1271, 0.9434, 0.3826], ["H", "2i", 0.2064, 0.5451, 0.1752], ["H", "2i", 0.2751, 0.5969, 0.4144], ["H", "2i", 0.4351, 0.7776, 0.2903], ["S", "2i", 0.3656, 0.7455, 0.7799], ["O", "2i", 0.178, 0.7244, 0.8984], ["O", "2i", 0.3052, 0.5267, 0.6477], ["O", "2i", 0.3411, 0.9534, 0.6708], ["O", "2i", 0.3618, 0.2338, 0.095]], "relaxed_in": "r²SCAN+U+rVV10 (U = 2.5 eV on Fe)", "starting_structure": "a measured one from the Crystallography Open Database"}, "values": {"electronic_permittivity": 2.55, "refractive_index": 1.6, "principal_refractive_indices": [1.582, 1.594, 1.612], "birefringence": 0.03, "reflectance_below_the_gap": 0.053, "electronic_polarisability_Å3_per_formula_unit": 17.4, "electronic_permittivity_tensor": [[2.6, 0.01, 0.01], [0.01, 2.52, -0.02], [0.01, -0.02, 2.52]], "born_charges_e": [{"site": "Fe", "mean": 2.27, "tensor": [[2.78, 0.13, 0.18], [0.17, 2.07, 0.04], [0.22, 0.43, 1.95]]}, {"site": "N1", "mean": -0.48, "tensor": [[-0.38, -0.29, 0.03], [-0.3, -0.44, 0.12], [0.04, 0.04, -0.61]]}, {"site": "N2", "mean": -0.44, "tensor": [[-0.25, -0.13, -0.04], [-0.27, -0.51, 0.08], [0.06, 0.15, -0.56]]}, {"site": "H1", "mean": 0.48, "tensor": [[0.52, 0.24, 0.02], [0.32, 0.61, -0.05], [-0.02, -0.05, 0.3]]}, {"site": "H2", "mean": 0.35, "tensor": [[0.26, 0.02, 0.02], [0, 0.29, -0.06], [0.03, 0.05, 0.51]]}, {"site": "H3", "mean": 0.47, "tensor": [[0.43, -0.02, -0.1], [-0.02, 0.57, 0.12], [-0.04, 0.07, 0.41]]}, {"site": "H4", "mean": 0.56, "tensor": [[0.22, 0.07, -0.04], [0.05, 0.3, -0.18], [-0.13, -0.3, 1.15]]}, {"site": "H5", "mean": 0.57, "tensor": [[0.61, 0.36, 0.01], [0.38, 0.82, 0.02], [-0.03, -0.01, 0.27]]}, {"site": "S", "mean": 3.59, "tensor": [[3.8, 0.15, 0.06], [-0.04, 3.4, 0.2], [-0.07, 0.04, 3.55]]}, {"site": "O1", "mean": -1.55, "tensor": [[-2.13, 0.01, 0.75], [0, -1.11, -0.07], [0.7, -0.06, -1.4]]}, {"site": "O2", "mean": -1.59, "tensor": [[-1.11, -0.1, 0.08], [0.02, -1.85, -0.46], [0.14, -0.47, -1.8]]}, {"site": "O3", "mean": -1.49, "tensor": [[-1.09, -0.13, -0.06], [-0.03, -1.96, 0.44], [-0.05, 0.53, -1.42]]}, {"site": "O4", "mean": -1.61, "tensor": [[-2.28, -0.24, -0.82], [-0.2, -1.15, -0.18], [-0.75, -0.2, -1.39]]}]}, "ground_state": {"method": "r²SCAN+U+rVV10", "program": "dft", "energy_above_hull_meV_per_atom": 88, "magnetic_order": "antiferromagnetic"}, "run_times": {"this_property": ["HSE06 single point (50 atoms, 8 k-points, spin-polarised): 6.0 min on 16 vCPUs (AMD EPYC).", "HSE06 DFPT permittivity and Born charges with their ground state (50 atoms, 8 k-points, further k-points of its own for the field's response, spin-polarised): 6.3 min on 32 vCPUs (Intel Xeon).", "Together these used 5.0 vCPU-hours."]}}